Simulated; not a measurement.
{"molecule": "AsH2(vinyl)", "what": "The cross section and rate for the ionisation of vinylarsine by electrons, with its polarisability, in the gas", "formula": "C2H5As", "ligands": {"vinyl": "vinyl"}, "about": "Each species is calculated as one molecule in vacuum, in its lowest form found. Molecules are chosen to fill series, and some have never been made.", "series": ["The ions of MH2(vinyl), in the gas", "The ions of AsH2X, in the gas", "The ions of AsHₙ(vinyl), in the gas", "The ions of AsH₃₋ₙ(vinyl)ₙ, in the gas"], "method": {"structure": "The lowest form found of the neutral, a singlet, from starts that the learned potential OrbMol-v2 proposed. It was relaxed in ωB97X-D3(BJ), in PySCF.", "cross_section": "The binary-encounter-Bethe (BEB) model of Kim and Rudd (Phys. Rev. A 50, 3954), a formula with no fitted constant, on the binding and kinetic energies of Hartree–Fock orbitals from PySCF 2.15.1. Those are in def2-TZVP. The level with the largest share (96%) of the orbital that ωB97X-D3(BJ)'s ion lacks is moved to ωB97M-V's vertical ionisation energy, as is any that lies above that, and the others keep Hartree–Fock's energies, which are often too deep. The rates depend strongly on those levels, so they're rougher than the peak. It's the total over all the ions that a collision gives, but leaves out excitation followed by autoionisation. Orbitals of like energies are listed together. Atoms beyond Ne have that basis uncontracted, and SBKJC core potentials, after Huo and Kim (Chem. Phys. Lett. 319, 576). Ionisation from those cores is left out.", "on_G₀W₀'s_levels": "The same sum, on ωB97X-D3(BJ)'s orbitals in that basis, with their binding energies from PySCF's G₀W₀ (density-fitted, by analytic continuation), and with no level moved. Each estimates a band of the photoelectron spectrum, without spin–orbit coupling, though beyond about 20 eV a real band often breaks up into satellites. Levels that DFT puts deeper than 40 eV only keep DFT's energies, and are marked so. A level's make-up is Löwdin's, in the free atoms' orbitals.", "dipole_and_polarisability": "ωB97M-V without its VV10 term, in PySCF, with all electrons in x2c-TZVPPall and diffuse functions. The polarisability is the electronic part alone, from the dipole in small static fields."}, "checks_against_measurements": ["On 13 measured peak cross sections of main-group molecules (etchants, CO2 and halides of Si, Ga, Ge and Sn), BEB on Hartree–Fock's levels is off by a mean of 1.54 Å² (20.6%), and it misses the limits that were set beforehand (20% in values, 50% in their differences, and 85% of those with the right sign). Its mean signed error is -9.8%, and its largest is 3.71 Å². Its differences between related molecules are 38% off, and 10 of the 11 that are clearly not zero have the right sign. On those 13, BEB on G₀W₀'s levels is off by 22.7%, and misses the limits too. On 7 more (alcohols, oxides of nitrogen and C2H2), which are too few to judge, the two are off by 12.5% and 20.6%, or 16.1% and 19.5% with a rough value for SiMe4.", "The rates, and the cross sections away from the peak, aren't checked.", "On 240 measured photoelectron bands up to 20 eV, of 50 small closed-shell molecules with no metal (matched in order), G₀W₀ is off by a mean of 0.24 eV (1.6%) and at most 1.0 eV, which passes the limit of 3% that was set beforehand. On 58 measured first bands of closed shells, many with heavy atoms, G₀W₀ is off by a mean of 0.15 eV (1.3%) and at most 0.5 eV, which passes the limit of 3% that was set beforehand. Radicals' aren't checked.", "On 16 measured polarisabilities (of hydrides, halides, three metallocenes and OsO4), ωB97M-V is off by a mean of 0.31 Å³ (3.6%), which passes the limit of 6% that was set beforehand, as do its trends. It had no case like this one, so this counts as unchecked."], "vertical_ionisation_energy_eV": {"ωB97M-V": 9.7, "PBE0-D3(BJ)": 9.65, "r²SCAN-D4": 9.63, "B2GP-PLYP-D3(BJ)": 9.69, "CCSD(T)": 9.76}, "Hartree–Fock_orbitals_[binding_eV,kinetic_eV,electrons]": [[9.9, 15.8, 2, "moved to the ionisation energy"], [10.4, 25.9, 2], [12.5, 25.0, 2], [13.6, 15.0, 2], [15.5, 31.3, 2], [17.3, 26.8, 2], [20.4, 27.7, 2], [23.2, 19.1, 2], [28.5, 39.2, 2], [305.9, 435.9, 4]], "BEB_cross_section_Å²": {"10 eV": 0.0607, "12 eV": 0.697, "15 eV": 1.98, "20 eV": 4.18, "30 eV": 7.17, "50 eV": 9.3, "70 eV": 9.52, "100 eV": 8.99, "200 eV": 6.82, "500 eV": 3.87, "1000 eV": 2.31}, "its_peak": {"eV": 64, "Å²": 9.54}, "BEB_rate_coefficient_for_Maxwellian_electrons_m³_per_s": {"kT = 2 eV": {"value": 3.4e-16, "with_the_methods'_highest_and_lowest_ionisation_energies": [3.3e-16, 3.5e-16]}, "kT = 3 eV": {"value": 2.6e-15, "with_the_methods'_highest_and_lowest_ionisation_energies": [2.5e-15, 2.6e-15]}, "kT = 5 eV": {"value": 1.5e-14, "with_the_methods'_highest_and_lowest_ionisation_energies": [1.5e-14, 1.6e-14]}, "kT = 10 eV": {"value": 7.4e-14, "with_the_methods'_highest_and_lowest_ionisation_energies": [7.4e-14, 7.4e-14]}}, "on_G₀W₀'s_levels": {"G₀W₀_levels_[binding_eV,kinetic_eV,electrons,make-up]": [[9.8, 16.5, 2, "67% As 4p"], [10.4, 27.3, 2, "84% C 2p"], [12.0, 25.3, 2, "37% C 2p, 31% H 1s"], [13.1, 15.5, 2, "43% H 1s, 40% As 4p"], [14.4, 32.3, 2, "60% C 2p, 29% H 1s"], [16.1, 26.7, 2, "62% C 2p, 27% H 1s"], [18.5, 30.3, 2, "33% H 1s, 30% C 2p"], [20.7, 18.3, 2, "43% As 4s, 23% H 1s"], [24.6, 38.8, 2, "63% C 2s"], [279.8, 435.4, 4, "99% C 1s", "DFT's"]], "BEB_cross_section_Å²": {"10 eV": 0.0312, "12 eV": 0.635, "15 eV": 2.06, "20 eV": 4.46, "30 eV": 7.74, "50 eV": 9.96, "70 eV": 10.2, "100 eV": 9.57, "200 eV": 7.24, "500 eV": 4.09, "1000 eV": 2.44}, "its_peak": {"eV": 64, "Å²": 10.2}, "BEB_rate_coefficient_for_Maxwellian_electrons_m³_per_s": {"kT = 2 eV": 3.4e-16, "kT = 3 eV": 2.7e-15, "kT = 5 eV": 1.6e-14, "kT = 10 eV": 7.9e-14}, "agreement": "Its first level, at 9.83 eV, is 1% above ωB97M-V's vertical ionisation energy. Its peak is 7% above that on Hartree–Fock's levels, and its rate at kT = 3 eV is 3% above theirs."}, "in_ωB97M-V": {"dipole_moment_D": 0.72, "mean_polarisability_Å³": 8.85}, "atoms_in_ωB97X-D3(BJ)_Å": "As 0.000 0.000 0.000; H -1.043 -1.010 0.449; H -0.478 1.029 1.012; C 2.651 -0.891 0.549; C 1.451 -0.702 1.083; H 3.480 -1.284 1.132; H 2.853 -0.659 -0.493; H 1.274 -0.942 2.127", "run_times": ["ωB97X-D3(BJ) relaxations of a neutral species, with its vibrations, and its single points in four functionals and with spin–orbit coupling, and its ions at that structure, its Hartree–Fock orbitals and its dipole in small fields, in PySCF (8 atoms): 222 s on 4 vCPUs (AMD EPYC).", "ωB97X-D3(BJ) single points of a neutral and its cation, with the neutral's Hartree–Fock orbitals and G0W0 levels, in PySCF (8 atoms): 33 s on 4 vCPUs (AMD EPYC)."]}